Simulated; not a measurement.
{"formula": "BaGa2O4", "space_group": "C2", "property": "band gap under pressure", "method": {"name": "r²SCAN, from cells of slightly less and more volume with the shape and atoms relaxed, at 0 K", "program": "dft", "known_error": "In our tests of r²SCAN on nine mostly stiff crystals without moments, the gap's dE/d ln V was on average 1.0 eV from the measured one and its dE/dP 7 meV per GPa, though a soft crystal's error per GPa can be many times that."}, "notes": ["The remaining notes are on the crystal's structure and ground state.", "The gap in r²SCAN is typically 20 to 30% too narrow, by our tests."], "caution": "Some of these results are doubtful; see the notes after them.", "values": {"gap_slope_with_pressure_meV_per_GPa": null, "gap_slope_with_log_volume_eV": null, "least_direct_gap_slope_with_log_volume_eV": null, "hydrostatic_bulk_modulus_GPa": 45.9}, "structure": {"cell": {"a": 5.501, "b": 10.366, "c": 8.57, "beta": 95.6}, "sites": [["Ba", "2a", 0, 0, 0], ["Ba", "2b", 0, 0.0782, 0.5], ["Ga", "4c", -0.0052, 0.7412, 0.3113], ["Ga", "4c", 0.0647, 0.319, 0.1838], ["O", "2a", 0, 0.4062, 0], ["O", "2b", 0, 0.6568, 0.5], ["O", "4c", 0.166, 0.9026, 0.7097], ["O", "4c", 0.1878, 0.2616, 0.7172], ["O", "4c", 0.2499, 0.6655, 0.8245]], "relaxed_in": "r²SCAN", "starting_structure": "a calculated one from the Alexandria database"}, "ground_state": {"method": "r²SCAN", "program": "dft", "energy_above_hull_meV_per_atom": 129, "band_gap_eV": 3.68, "magnetic_order": "none"}, "notes_on_the_results": {"notes": ["With 2% less and more volume (steps of 0.02 in ln V), and the shape and atoms relaxed, the pressure changes by +0.89 and −0.95 GPa, which is a bulk modulus of 45.9 GPa. Each 1% of volume changes a by −0.10%, b by 0.85% and c by 0.25%, and the angles too.", "The r²SCAN gap changes by +37 meV when squeezed and by −56 meV when stretched. Those make no single slope. The squeezed side alone gives a dE/d ln V of −1.86 eV and the stretched side −2.78, and neither counts as a result.", "The least direct gap changes by +37 meV when squeezed and by −53 meV when stretched. Those make no single slope. The squeezed side alone gives a dE/d ln V of −1.86 eV and the stretched side −2.65, and neither counts as a result.", "The remaining notes are on the crystal's structure and ground state.", "The crystal lies 129 meV per atom above another structure of this formula, one built by analogy with a form of BaFe₂O₄, in space group Cmc2_1."]}, "run_times": {"this_property": ["r²SCAN relaxation in a fixed cell, 9 runs (14 atoms, 196 k-points): from 38 s (2 steps) to 54 s (5 steps) on 16 vCPUs (Intel Xeon), summing to 6.3 min.", "r²SCAN single point with band energies, 3 runs (14 atoms, 45 k-points): from 14 s to 15 s (both of those: bands at 62 k-points) on 16 vCPUs (Intel Xeon), summing to 43 s.", "Together these used 1.9 vCPU-hours."]}}